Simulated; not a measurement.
{"formula": "Ba3Cr2S6", "space_group": "R-3c", "property": "surface energy and band edges", "of": {"face": "(1 0 -1 1)", "termination": "half a plane of Cr, with S at 0.14 Å beneath it as cut"}, "method": {"name": "r²SCAN on a slab, with HSE06 for the band edges that are marked so", "program": "dft"}, "notes": ["The cut leaves half of one plane on each side, and a face that ends in a whole plane can have very different values.", "The cut breaks 12.3 Ba–S (3.18 to 3.22 Å) and 7.7 Cr–S (2.44 to 2.49 Å) bonds per nm², for the two new faces together.", "The slab is bare and stoichiometric. A learned potential (PET-OMat) chose its cut and starting positions, from which r²SCAN relaxed it, with its middle held.", "The remaining notes are on the crystal's structure and ground state.", "The measured crystal that matches it was made under high pressure, and may be only metastable at normal pressure.", "r²SCAN can choose the wrong magnetic order, or give one to a crystal that really has none."], "caution": "Some of these results are doubtful; see the notes after them.", "structure": {"cell": {"a": 11.91, "c": 12.81}, "sites": [["Ba", "18e", 0.3854, 0, 0.25], ["Cr", "6a", 0, 0, 0.25], ["Cr", "6b", 0, 0, 0], ["S", "36f", 0.0321, 0.1708, 0.3784]], "relaxed_in": "r²SCAN", "starting_structure": "a measured one from the Crystallography Open Database", "slab": {"atoms": 132, "thickness_A": 24.1, "surface_cell": {"a": 8.09, "b": 16.19, "gamma": 85.3}}}, "values": {"surface_energy_J_per_m2": null, "ionisation_energy_eV": null, "electron_affinity_eV": null}, "ground_state": {"method": "r²SCAN", "program": "dft", "energy_above_hull_meV_per_atom": 26, "magnetic_order": "ferrimagnetic"}, "notes_on_the_results": {"notes": ["The slab, or the cell that it's set against, may not have kept the crystal's state of spins and orbitals, since the slab has under a quarter of that cell's gap. So its figures are unreliable, and none is given as a value.", "The remaining notes are on the crystal's structure and ground state.", "Without a U, the gap in r²SCAN of a compound with moments on an open d shell can be several times too narrow."], "on_the_method": {"known_error": "None applies, since it gives no value."}}, "run_times": {"this_property": ["The learned potential PET-OMat, first guess at the structure, which DFT may not use (22 atoms): 10 s on 4 vCPUs (AMD EPYC).", "The learned potential PET-OMat, screening and relaxations of candidate slabs, 4 runs: from 78 s (at most 96 atoms, 1 face) to 4.7 min (at most 96 atoms, 12 faces) on 16 vCPUs (AMD EPYC), summing to 11 min.", "r²SCAN relaxation in a fixed cell, 9 runs (spin-polarised, cell with vacuum): from 33 s (44 atoms, 4 k-points, 4 steps) to 15 min (88 atoms, 15 k-points, 11 steps) on 16 vCPUs, summing to 41 min.", "r²SCAN relaxation in a fixed cell (132 atoms, 15 k-points, spin-polarised, cell with vacuum, 9 steps): 22 min on 32 vCPUs (Intel Xeon).", "r²SCAN single point, 23 runs (spin-polarised): from 31 s (44 atoms, 4 k-points, cell with vacuum) to 16 min (132 atoms, 28 k-points, cell with vacuum) on 16 vCPUs, summing to 1.7 h.", "r²SCAN single point, 3 runs (22 atoms, spin-polarised): from 20 s (3×3×3 k-mesh) to 25 s (30 k-points) on 4 vCPUs, summing to 70 s.", "r²SCAN single point with band energies, 2 runs (66 atoms, bands at 17 k-points, spin-polarised, cell with vacuum): 4.1 min (6 k-points) and 6.4 min (12 k-points) on 16 vCPUs (Intel Xeon).", "r²SCAN single point with band energies (22 atoms, 3×3×3 k-mesh, bands at 1 k-point, spin-polarised): 13 s on 4 vCPUs (AMD EPYC).", "HSE06 single point with band energies (22 atoms, 3×3×3 k-mesh, bands at 1 k-point, spin-polarised): 73 s on 16 vCPUs (AMD EPYC).", "HSE06 single point, 3 runs (44 atoms, spin-polarised, cell with vacuum): from 3.9 min to 5.0 min (both of those: 4 k-points) on 16 vCPUs, summing to 13 min.", "HSE06 single point (88 atoms, 6 k-points, spin-polarised, cell with vacuum): 9.2 min on 32 vCPUs (AMD EPYC).", "Together these used 65 vCPU-hours.", "These runs were for 6 cuts of its faces together."]}}